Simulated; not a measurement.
{"formula": "C19H18N2O", "space_group": "Cc", "property": "effective masses", "method": {"name": "r²SCAN+rVV10 without spin–orbit coupling or phonons, as the bare bands' conductivity masses, averaged over each edge's carriers at 300 K", "program": "The DFT code and BoltzTraP2 26.3.1"}, "notes": ["A carrier's mass is the harmonic mean over directions.", "The distance to the next band is the least at one k-point, among the states within 0.1 eV of the edge.", "A density-of-states mass gives the effective density of states at 300 K, and can lie under the conductivity mass where a band isn't parabolic.", "Values are capped at 50 mₑ. A heavier mass is only rough, and the interpolation's noise can make it far too light.", "Coordinates of k are in the reciprocal axes of the conventional cell."], "caution": "The crystal's structure or ground state is in some doubt; see the notes after the results.", "structure": {"cell": {"a": 27.58, "b": 6.768, "c": 7.811, "beta": 102.57}, "sites": [["C", "4a", 0, 0.0332, 0], ["C", "4a", 0.008, 0.3037, 0.6204], ["C", "4a", 0.0292, 0.1397, 0.5493], ["C", "4a", 0.0392, 0.4662, 0.6778], ["C", "4a", 0.0788, 0.1467, 0.5306], ["C", "4a", 0.088, 0.4683, 0.6608], ["C", "4a", 0.1082, 0.3092, 0.5852], ["C", "4a", 0.1859, 0.157, 0.2249], ["C", "4a", 0.1863, 0.2569, 0.0697], ["C", "4a", 0.2277, 0.1522, 0.3614], ["C", "4a", 0.2299, 0.3513, 0.0521], ["C", "4a", 0.2716, 0.2468, 0.3444], ["C", "4a", 0.272, 0.3464, 0.1868], ["C", "4a", 0.3117, 0.1606, 0.6455], ["C", "4a", 0.3627, 0.1327, 0.7635], ["C", "4a", 0.4284, 0.3878, 0.0902], ["C", "4a", 0.4335, 0.0427, 0.1919], ["C", "4a", 0.4524, 0.4527, 0.5194], ["C", "4a", 0.4565, 0.2078, 0.1355], ["H", "4a", 0.0172, 0.1561, 0.9464], ["H", "4a", 0.026, 0.4083, 0.2409], ["H", "4a", 0.0934, 0.0198, 0.4729], ["H", "4a", 0.1111, 0.4055, 0.2086], ["H", "4a", 0.1465, 0.3144, 0.5715], ["H", "4a", 0.1526, 0.0812, 0.242], ["H", "4a", 0.1536, 0.2618, -0.0364], ["H", "4a", 0.2254, 0.0752, 0.4807], ["H", "4a", 0.2311, 0.4287, -0.0685], ["H", "4a", 0.2895, 0.255, 0.7139], ["H", "4a", 0.2932, 0.0171, 0.6279], ["H", "4a", 0.3061, 0.4168, 0.1705], ["H", "4a", 0.3373, 0.3587, 0.4828], ["H", "4a", 0.3578, 0.1123, 0.897], ["H", "4a", 0.3696, 0.1739, 0.1908], ["H", "4a", 0.3861, 0.2623, 0.7606], ["H", "4a", 0.4303, 0.6784, 0.9786], ["H", "4a", 0.4534, 0.0964, 0.718], ["O", "4a", 0.3839, 0.4073, 0.1081], ["N", "4a", 0.3146, 0.2386, 0.4753], ["N", "4a", 0.3876, 0.0401, 0.2138]], "relaxed_in": "r²SCAN+rVV10", "starting_structure": "a measured one from the Crystallography Open Database"}, "values": {"electron_mass_mₑ": 18, "electron_masses_by_direction_mₑ": {"along c": 6.4, "along b": "over 50", "normal to the bc plane": "over 50"}, "electron_density_of_states_mass_mₑ": 10, "effective_density_of_conduction_states_at_300_K_per_cm3": 8.4e+20, "conduction_bottom_at": "Γ", "distance_to_the_next_conduction_band_eV": 0.0, "hole_mass_mₑ": 11, "hole_masses_by_direction_mₑ": {"along b": 6.9, "along c": 8.4, "normal to the bc plane": "over 50"}, "hole_density_of_states_mass_mₑ": 6.7, "effective_density_of_valence_states_at_300_K_per_cm3": 4.3e+20, "valence_top_at": "zone-boundary point k = (1, 0, 0)", "distance_to_the_next_valence_band_eV": 0.0}, "ground_state": {"method": "r²SCAN+rVV10", "program": "dft", "energy_above_hull_meV_per_atom": 162, "magnetic_order": "none"}, "notes_on_the_results": {"notes": ["The conduction band comes within 0.02 eV of its bottom at the zone-boundary point k = (1, 0, 0) too.", "Electrons, whose edge lies at Γ: 6.43 mₑ along c, 72 along b and over 2000 normal to the bc plane, with a harmonic mean of 17.7. Their band comes within 0.02 eV of that edge at the zone-boundary point k = (1, 0, 0), where the gap counts as direct. Their density-of-states mass, with all bands and valleys, is 10.4 mₑ. At the edge's own wavevector, the next band lies 0.21 eV higher. Among the states within 0.1 eV of the edge, that vertical distance falls to zero.", "Holes, whose edge lies at the zone-boundary point k = (1, 0, 0): 6.91 mₑ along b, 8.45 along c and 330 normal to the bc plane, with a harmonic mean of 11.3. Their density-of-states mass, with all bands and valleys, is 6.68 mₑ. At the edge's own wavevector, the next band lies 0.11 eV lower. Among the states within 0.1 eV of the edge, that vertical distance falls to zero.", "The remaining notes are on the crystal's structure and ground state.", "The crystal's relaxation moved far from the starting structure.", "Its volume ends 9% smaller and its cell's c ends 9% shorter than in the measured structure from which it began. The calculation leaves out thermal and zero-point expansion.", "In our tests on crystals of molecules, so narrow a gap in r²SCAN+rVV10 was typically 25 to 40% narrower than HSE06's, which may itself be too narrow."], "on_the_method": {"known_error": "We have no test on crystals of molecules or on bands as narrow as its electrons' and holes', whose masses depend strongly on the functional, and whose real carriers often hop as small polarons."}}, "run_times": {"this_property": ["r²SCAN+rVV10 single point with band energies, 5 runs (80 atoms, 15 k-points): from 29 s (bands at 26 k-points) to 4.0 min (bands at 320 k-points) on 16 vCPUs (Intel Xeon), summing to 11 min.", "BoltzTraP2, band interpolation and Boltzmann transport (80 atoms, 6 bands, 176 irreducible k-points): 4 s on 4 vCPUs (AMD EPYC).", "Together these used 3.1 vCPU-hours."]}}